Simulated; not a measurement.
{"molecule": "SiCpCl", "what": "The cross section and rate for the ionisation of chloro(cyclopentadienyl)silicon by electrons, with its polarisability, in the gas", "formula": "C5H5ClSi", "ligands": {"Cp": "cyclopentadienyl"}, "about": "Each species is calculated as one molecule in vacuum, in its lowest form found. Molecules are chosen to fill series, and some have never been made.", "series": ["The ions of MCpCl, in the gas", "The ions of SiClX, in the gas", "The ions of SiCpX, in the gas", "The ions of SiCpClₙ, in the gas"], "method": {"structure": "The lowest form found of the neutral, a singlet, from starts that the learned potential OrbMol-v2 proposed. It was relaxed in ωB97X-D3(BJ), in PySCF.", "cross_section": "The binary-encounter-Bethe (BEB) model of Kim and Rudd (Phys. Rev. A 50, 3954), a formula with no fitted constant, on the binding and kinetic energies of Hartree–Fock orbitals from PySCF 2.15.1. Those are in def2-TZVP. The level with the largest share (95%) of the orbital that ωB97X-D3(BJ)'s ion lacks is moved to ωB97M-V's vertical ionisation energy, as is any that lies above that, and the others keep Hartree–Fock's energies, which are often too deep. The rates depend strongly on those levels, so they're rougher than the peak. It's the total over all the ions that a collision gives, but leaves out excitation followed by autoionisation. Orbitals of like energies are listed together. Atoms beyond Ne have that basis uncontracted, and SBKJC core potentials, after Huo and Kim (Chem. Phys. Lett. 319, 576). Ionisation from those cores is left out.", "on_G₀W₀'s_levels": "The same sum, on ωB97X-D3(BJ)'s orbitals in that basis, with their binding energies from PySCF's G₀W₀ (density-fitted, by analytic continuation), and with no level moved. Each estimates a band of the photoelectron spectrum, without spin–orbit coupling, though beyond about 20 eV a real band often breaks up into satellites. Levels that DFT puts deeper than 40 eV only keep DFT's energies, and are marked so. A level's make-up is Löwdin's, in the free atoms' orbitals.", "dipole_and_polarisability": "ωB97M-V without its VV10 term, in PySCF, with all electrons in x2c-TZVPPall and diffuse functions. The polarisability is the electronic part alone, from the dipole in small static fields."}, "checks_against_measurements": ["On 13 measured peak cross sections of main-group molecules (etchants, CO2 and halides of Si, Ga, Ge and Sn), BEB on Hartree–Fock's levels is off by a mean of 1.54 Å² (20.6%), and it misses the limits that were set beforehand (20% in values, 50% in their differences, and 85% of those with the right sign). Its mean signed error is -9.8%, and its largest is 3.71 Å². Its differences between related molecules are 38% off, and 10 of the 11 that are clearly not zero have the right sign. On those 13, BEB on G₀W₀'s levels is off by 22.7%, and misses the limits too. On 7 more (alcohols, oxides of nitrogen and C2H2), which are too few to judge, the two are off by 12.5% and 20.6%, or 16.1% and 19.5% with a rough value for SiMe4.", "The rates, and the cross sections away from the peak, aren't checked.", "On 240 measured photoelectron bands up to 20 eV, of 50 small closed-shell molecules with no metal (matched in order), G₀W₀ is off by a mean of 0.24 eV (1.6%) and at most 1.0 eV, which passes the limit of 3% that was set beforehand. On 58 measured first bands of closed shells, many with heavy atoms, G₀W₀ is off by a mean of 0.15 eV (1.3%) and at most 0.5 eV, which passes the limit of 3% that was set beforehand. Radicals' aren't checked.", "On 16 measured polarisabilities (of hydrides, halides, three metallocenes and OsO4), ωB97M-V is off by a mean of 0.31 Å³ (3.6%), which passes the limit of 6% that was set beforehand, as do its trends. It had no case like this one, so this counts as unchecked."], "vertical_ionisation_energy_eV": {"ωB97M-V": 9.03, "PBE0-D3(BJ)": 8.82, "r²SCAN-D4": 8.7, "B2GP-PLYP-D3(BJ)": 8.92, "CCSD(T)": 9.02}, "Hartree–Fock_orbitals_[binding_eV,kinetic_eV,electrons]": [[9.2, 18.3, 2, "moved to the ionisation energy"], [9.6, 27.1, 4], [12.4, 21.9, 4], [14.5, 23.5, 2], [15.0, 36.7, 4], [15.7, 34.0, 4], [18.0, 17.7, 2], [19.9, 26.2, 2], [20.8, 35.8, 4], [26.9, 40.9, 4], [29.1, 14.4, 2], [32.7, 36.9, 2], [306.3, 435.9, 10]], "BEB_cross_section_Å²": {"10 eV": 0.345, "12 eV": 1.47, "15 eV": 3.44, "20 eV": 7.14, "30 eV": 12.4, "50 eV": 16.5, "70 eV": 17.1, "100 eV": 16.3, "200 eV": 12.6, "500 eV": 7.27, "1000 eV": 4.37}, "its_peak": {"eV": 68, "Å²": 17.1}, "BEB_rate_coefficient_for_Maxwellian_electrons_m³_per_s": {"kT = 2 eV": {"value": 7e-16, "with_the_methods'_highest_and_lowest_ionisation_energies": [7e-16, 7.7e-16]}, "kT = 3 eV": {"value": 4.8e-15, "with_the_methods'_highest_and_lowest_ionisation_energies": [4.8e-15, 5.2e-15]}, "kT = 5 eV": {"value": 2.8e-14, "with_the_methods'_highest_and_lowest_ionisation_energies": [2.8e-14, 2.9e-14]}, "kT = 10 eV": {"value": 1.3e-13, "with_the_methods'_highest_and_lowest_ionisation_energies": [1.3e-13, 1.3e-13]}}, "on_G₀W₀'s_levels": {"G₀W₀_levels_[binding_eV,kinetic_eV,electrons,make-up]": [[9.1, 19.6, 2, "34% Si 3s, 28% Si 3p"], [9.5, 28.9, 4, "76% C 2p"], [11.7, 22.0, 4, "82% Cl 3p"], [13.5, 31.3, 4, "60% C 2p"], [13.7, 37.8, 2, "79% C 2p"], [14.2, 35.7, 2, "71% C 2p, 26% H 1s"], [14.3, 31.7, 2, "55% C 2p"], [16.2, 18.2, 2, "48% C 2p, 28% Si 3s"], [18.0, 26.5, 2, "58% C 2p, 29% H 1s"], [18.5, 36.6, 4, "48% C 2p, 25% C 2s"], [23.0, 41.5, 4, "54% C 2s, 29% C 2p"], [24.5, 14.5, 2, "81% Cl 3s"], [27.6, 37.2, 2, "62% C 2s, 24% C 2p"], [280.2, 435.4, 10, "99% C 1s", "DFT's"]], "BEB_cross_section_Å²": {"10 eV": 0.332, "12 eV": 1.48, "15 eV": 3.9, "20 eV": 8.2, "30 eV": 14.1, "50 eV": 18.4, "70 eV": 19.0, "100 eV": 18.1, "200 eV": 13.9, "500 eV": 7.95, "1000 eV": 4.77}, "its_peak": {"eV": 66, "Å²": 19.0}, "BEB_rate_coefficient_for_Maxwellian_electrons_m³_per_s": {"kT = 2 eV": 7.4e-16, "kT = 3 eV": 5.3e-15, "kT = 5 eV": 3.1e-14, "kT = 10 eV": 1.5e-13}, "agreement": "Its first level, at 9.13 eV, is 1% above ωB97M-V's vertical ionisation energy. Its peak is 11% above that on Hartree–Fock's levels, and its rate at kT = 3 eV is 10% above theirs."}, "in_ωB97M-V": {"dipole_moment_D": 2.29, "mean_polarisability_Å³": 14.9}, "atoms_in_ωB97X-D3(BJ)_Å": "Si 0.000 0.000 0.000; C -1.422 -1.770 -1.255; C -1.584 -0.774 -2.227; C -2.007 0.402 -1.595; C -2.120 0.154 -0.201; C -1.750 -1.223 0.015; H -1.057 -2.774 -1.423; H -1.339 -0.872 -3.275; H -2.169 1.360 -2.070; H -2.520 0.822 0.548; H -1.826 -1.756 0.951; Cl 0.104 0.356 2.102", "run_times": ["ωB97X-D3(BJ) relaxations of a neutral species, with its vibrations, and its single points in four functionals and with spin–orbit coupling, and its ions at that structure, its Hartree–Fock orbitals and its dipole in small fields, in PySCF (12 atoms): 827 s on 8 vCPUs (AMD EPYC).", "ωB97X-D3(BJ) single points of a neutral and its cation, with the neutral's Hartree–Fock orbitals and G0W0 levels, in PySCF (12 atoms): 143 s on 4 vCPUs (AMD EPYC)."]}